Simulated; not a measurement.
{"formula": "CaSc2Au2", "space_group": "P4/mbm", "property": "electric field gradients and quadrupole couplings", "method": {"name": "r²SCAN", "program": "dft", "known_error": "These runs use's own PAW data, which differ from the ground state's."}, "notes": ["The gradients are for atoms at rest. Vzz is the tensor's principal value of largest size. A coupling is the size of eQVzz/h, for the isotope's tabulated quadrupole moment Q (Stone, IAEA, INDC(NDS)-0833, 2021).", "Spin–orbit coupling is left out, which can move the gradients at and beside Au. In our tests it moved some heavy elements' by next to nothing, and Bi's in Bi₂Se₃ by over half."], "caution": "Some of these results are doubtful; see the notes after them.", "structure": {"cell": {"a": 8.028, "c": 3.469}, "sites": [["Ca", "2a", 0, 0, 0], ["Sc", "4h", 0.152, 0.652, 0.5], ["Au", "4g", 0.3613, 0.8613, 0]], "relaxed_in": "r²SCAN", "starting_structure": "a calculated one from the Alexandria database"}, "values": {"sites": {"Ca": {"Vzz_1e21_V_per_m2": 6.19, "asymmetry": 0.0, "isotope": "43Ca", "quadrupole_coupling_size_MHz": 6.11, "highest_NQR_line_MHz": 1.31}, "Sc": {"Vzz_1e21_V_per_m2": 2.5, "asymmetry": 0.11, "isotope": "45Sc", "quadrupole_coupling_size_MHz": 13.3, "highest_NQR_line_MHz": 2.85}, "Au": {"Vzz_1e21_V_per_m2": -17.3, "asymmetry": 0.79, "Vzz_axis": "at right angles to c (towards a neighbouring Au)", "isotope": "197Au", "quadrupole_coupling_size_MHz": 229, "highest_NQR_line_MHz": 126}}}, "ground_state": {"method": "r²SCAN", "program": "dft", "energy_above_hull_meV_per_atom": 108, "magnetic_order": "none"}, "notes_on_the_results": {"notes": ["By Löwdin's projections in the DFT code, Au's d orbitals hold 9.59 electrons, and dxy + dx²−y² − (dxz + dyz)/2 − dz² is +0.02, with z along the axis of Vzz. These counts move charge from anions to cations, so they compare only between sites with like neighbours, and to about 0.03 electron. A positive imbalance makes Vzz more positive, but uneven p orbitals, which aren't counted, often outweigh it.", "The gradient at Au is less sure than the known error says. Those of linear gold(I) were 11 to 38% too small, and those of square-planar gold(III) up to 1.9 mm/s off, most of all where the measured one is near zero.", "At Ca and Sc, a coarser mesh of k-points may change the gradient by up to a quarter, or by 0.04 × 10²¹ V/m² where it is small."]}, "run_times": {"this_property": ["r²SCAN single point with electric field gradients (10 atoms, 1,700 k-points): 4.5 min on 4 vCPUs (Intel Xeon).", "r²SCAN single point with electric field gradients on a coarser k-mesh as a check (10 atoms, 882 k-points): 58 s on 4 vCPUs (Intel Xeon).", "r²SCAN single point (10 atoms, 400 k-points): 34 s on 4 vCPUs (Intel Xeon).", "Together these used 24 vCPU-minutes."]}}